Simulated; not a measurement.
{"material": "amorphous Si₁₃Sb₇Te₈₀", "family": "selector and phase-change alloys", "design": {"base": "Te", "second": "Sb", "second_percent": 7, "third": "Si", "third_percent": 13, "fourth": null, "fourth_percent": 0}, "nominal_atomic_percent": {"Sb": 7.0, "Si": 13.0, "Te": 80.0}, "method": "A learned potential (a NEP) cooled 6 melts of about 100 atoms (starting temperature 1200 K) at 0.7 K/ps, under 0.3 GPa, and another, PET-MAD, annealed them. r²SCAN+rVV10 then relaxed each glass's atoms and volume at 0 K. The melts were cooled under a load, which was chosen to bring six trial glasses near their measured densities. So fast a quench leaves more disorder than a real glass has, and the composition may really crystallise or unmix. VASP then calculated the cells in r²SCAN+rVV10 at one k-point, without spin. A cell counts as relaxed if no force is over 0.15 eV/Å. A learned potential proposes how the ions follow a strain or a field, and directions in which it slides are pinned. That can leave one cell's modulus a fifth too high. The moduli are Voigt's averages, an upper bound. Neighbours are counted within 0.4 Å of the sum of their covalent radii but not across four-membered rings, and their means are over the atoms. The mean bond length averages each kind of bond's median. The formation energy is from the elements' crystals and molecules, whose runs had their own cutoff and k-meshes, with no correction. The electrons' responses are plain r²SCAN's. The spectrum is of independent electrons on a finer mesh, with the empty bands raised by HSE06's shift. Tauc's line is fitted where α is 100,000 to 400,000 per cm. The index is at 1550 nm, from that spectrum alone. The index leaves out the defects' absorption, below the Tauc gap or under 0.25 eV in r²SCAN. A nearly gapless cell's index can be a fifth from the others'.", "check_against_measurements": {"summary": "Against measurements on chalcogenide films and glasses, this method's mean error, and its root-mean-square error in a change, were: density 3% low and 4% (32 cases, and 1 with no value); Young's modulus 14% low and 20% (32 cases); index 7% high and 11% (18 cases); dielectric constant κ 4% high and 24% (8 cases, and 2 with no value); Tauc gap 22% low and 29% (27 cases). Over amorphous materials of all sorts, they were 1% high and 2% for 50 bond lengths, and 1% high and 13% for 53 coordination numbers. Between like materials the Tauc gap did no better than predicting no change. There were too few cases to judge dielectric constant κ. No formation energy or thermal conductivity was compared.", "properties": {"density": {"bar": "met", "least_change_taken_as_resolved": "10%"}, "Young's modulus": {"bar": "missed, with an error in a change of 20%, against a bar of 13% and 44% for predicting no change", "least_change_taken_as_resolved": "22%"}, "refractive index": {"bar": "missed, with an error in a change of 11%, against a bar of 3.5% and 22% for predicting no change", "least_change_taken_as_resolved": "13%"}, "mean bond length": {"bar": "missed, with an error in a change of 2.7% among films, against a bar of 2% and 22% for predicting no change", "least_change_taken_as_resolved": "4%"}, "mean coordination number": {"bar": "missed, with an error in a change of 13% (15% among films), against a bar of 10% and 69% for predicting no change", "least_change_taken_as_resolved": "17%"}}, "failed": {"Tauc gap, between like materials": "an error in a change of 29%, against a bar of 9% and 24% for predicting no change"}}, "remarks": ["Tauc's line is fitted to the cells' mean r²SCAN spectrum of independent electrons, raised by that much, where α is 100,000 to 400,000 cm⁻¹."], "density_g_per_cm3": {"mean": 5.269, "standard_error": 0.019, "cells": 5}, "youngs_modulus_gpa": {"mean": 18.957, "standard_error": 0.266, "cells": 5}, "refractive_index": {"mean": 4.272, "standard_error": 0.101, "cells": 4}, "tauc_gap_ev": {"mean": 0.725, "standard_error": 0.072, "cells": 4}, "mean_coordination": {"mean": 2.447, "standard_error": 0.025, "cells": 5}, "mean_bond_length_angstrom": {"mean": 2.713, "standard_error": 0.003, "cells": 5}, "formation_energy_ev_per_atom": {"mean": 0.057, "standard_error": 0.001, "cells": 5}, "reuss_lower_bound_on_youngs_modulus_gpa": 16.851, "neighbours": {"Sb": {"Te": {"number": 3.294, "median_distance_angstrom": 2.889}}, "Si": {"Si": {"number": 0.215, "median_distance_angstrom": 2.351}, "Te": {"number": 3.785, "median_distance_angstrom": 2.534}}, "Te": {"Sb": {"number": 0.281, "median_distance_angstrom": 2.889}, "Si": {"number": 0.618, "median_distance_angstrom": 2.534}, "Te": {"number": 1.221, "median_distance_angstrom": 2.823}}}, "spectrum": {"note": "Near and below the gap it includes the defect states that so fast a quench leaves.", "photon_energy_ev": [0.2, 0.7, 1.2, 1.7, 2.2, 2.7, 3.2, 3.7], "epsilon_2": [0.0, 4.937, 6.302, 11.708, 15.224, 15.528, 13.745, 10.956]}, "notes_on_the_results": {"remarks": ["Cell 1 gave no response to a field. Its gap in r²SCAN is under 0.25 eV, which is too narrow for a finite field.", "Cell 2 gave no response to a field. Its Born charges missed their sum rule by over 0.1 e an atom, as a stalled run's can, and it is left out.", "Cell 3 gave no response to a field. Its ε∞ was very uneven or far too large, as a level in the gap can make it, and is left out.", "Cell 4 gave no response to a field. Its gap in r²SCAN is under 0.25 eV, which is too narrow for a finite field.", "Cell 6 gave no relaxation. The relaxation stalled.", "HSE06's highest filled and lowest empty levels at Γ, which may be a defect's, lie 0.26, 0.47, 0.51, 0.36 eV apart in the cells. It puts the six levels on each side of the gap 0.31 eV further apart, on average, than r²SCAN does.", "The cells' own indices are 4.368, 4.338, 4.411, 3.958, and those cells' mean density is 5.263 g/cm³.", "These cells' mean spectrum absorbs at the index's wavelength (α is about 40,000 cm⁻¹), so that figure is the real part."]}, "run_times": ["melt and quench on a learned NEP in LAMMPS, and an anneal on PET-MAD-S 1.6, 6 runs (97 to 102 atoms): 849 to 942 s each on 4 vCPUs (AMD EPYC).", "r²SCAN+rVV10 relaxation in VASP, 6 runs (97 to 102 atoms): 1,300 to 3,199 s each on 16 vCPUs (AMD EPYC).", "r²SCAN response to a field in VASP, with no result, 2 runs: 87 to 128 s each on 16 vCPUs (AMD EPYC, Intel Xeon).", "r²SCAN+rVV10 elastic constants in VASP, 5 runs (97 to 102 atoms): 884 to 1,965 s each on 16 vCPUs (AMD EPYC).", "HSE06 levels in VASP, 4 runs (97 to 102 atoms): 167 to 258 s each on 16 vCPUs (AMD EPYC, Intel Xeon).", "r²SCAN optical spectrum in VASP, 4 runs (97 to 102 atoms): 517 to 844 s each on 16 vCPUs (AMD EPYC, Intel Xeon).", "r²SCAN response to a field in VASP, 2 runs (98 to 102 atoms): 7,586 to 18,657 s each on 16 vCPUs (AMD EPYC).", "r²SCAN+rVV10 force constants in VASP (98 atoms): 1,052 s on 16 vCPUs (AMD EPYC)."]}